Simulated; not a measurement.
{"step": "Mo(acac)3* + H* → Mo(acac)2* + Hacac*", "abbreviations": {"Hacac": "acetylacetone (enol), C5H8O2", "acac": "acetylacetonate, C5H7O2"}, "face": "Mo(110)", "about": "Part of a network of reactions for the thermal atomic layer deposition of Mo on itself. The slab was cut from the crystal at rev-vdW-DF2's lattice (a = 3.149 Å), and is 6.7 Å thick, with its lowest 50% of atoms held. In rev-vdW-DF2's tests of this slab with Cl, CO and an adatom, a finer k-mesh than the energies' moved an energy of adsorption by up to 0.03 eV (1.5%), a wider cell (where the site was the same) by 0.02 eV (0.8%), and more held layers by 0.02 eV (0.9%), where the percentages are of those energies' mean size. ", "method": "Plane-wave PAW DFT in our DFT code. rev-vdW-DF2 made the structures and vibrations, from starts that learned potentials proposed, and r²SCAN+rVV10, optB88-vdW and RPBE are single points on those structures. optB88-vdW is close kin to rev-vdW-DF2, so their agreement shows little, and RPBE has no dispersion, so it binds large fragments too weakly. A star marks what is adsorbed. Each fragment is alone in its cell on a clean face, where a film that grows is crowded and rough. Energies are electronic, with no zero-point energy unless they say so. The slab is Mo100, with its lowest 50 atoms held, in a cell of 1.75 nm² by 27.5 Å, with a dipole correction. Its k-mesh is 2×2 shifted for structures and 3×3 for energies, which are extrapolated from a Gaussian smearing of 0.2 eV. Each energy had a search for lower electronic states. rev-vdW-DF2's also tested for a magnet, and the other methods have spin only where it found one. Wavenumbers are with the slab held still, so by the reduced mass the stretch of a bond to one of its atoms is too low, by up to about half where that atom is much the lighter. Reactants and products are each at their lowest found, and apart, from runs that aren't among those timed here. For a metal complex that any cycle doses, a whole silane, H2, O2, O3 and N2O, that is only among the forms in which it lands from the gas. Atoms count as bonded within 1.22 times the sum of their covalent radii plus 0.1 Å, and hollows of different stacking aren't told apart.", "search": "The learned potential PET-MAD began 64 scans, and refined the lowest, which it also tried at 24 other places. Another learned potential climbed from 32 copies of the lowest tops. DFT tried 2 of the lowest paths, and a lower one may exist. Moves between sites and conformers are taken to be faster than the step. One calculator jumped between all these structures, which is the likely cause of any warning on its trajectory's energy.", "known_errors": ["Against 15 barriers of small molecules on Ru, Rh, Ir and NiAl, derived from measurements (three are those of functionals that match molecular beams, one of them RPBE), the mean absolute error was 0.41 eV (46% of the mean size) in rev-vdW-DF2, 0.50 (55%) in r²SCAN+rVV10, 0.35 (39%) in optB88-vdW and 0.16 (18%) in RPBE. On average rev-vdW-DF2 put the 7 from the gas 0.56 eV (77%) too low, the 5 splittings on the surface 0.29 eV (31%) too low and the 3 recombinations 0.28 eV (22%) too high. In rev-vdW-DF2, 29 differences between them of over 0.2 eV (0.87 on average) were 58% off, and 86% had the right sign. So rev-vdW-DF2 missed our pass mark (0.2 eV and 25%, with differences under 50% off and 85% right in sign). RPBE met it. Trends between faces are barely tested. No measured case had a halogen, a precursor or a large ligand, or was on Mo or a silicide.", "In all 26 whole reactions that were checked against tabulated enthalpies (of metal halides, carbonyls and RuO₄), all four methods put the way from the gaseous precursor to the film too far uphill, by a mean 1.6 to 1.9 eV a molecule (47% to 57% of the mean size). Their spread doesn't show this error, and how it's shared among the steps is unknown.", "A random 162 steps were searched again on PET-MAD alone, about three times as hard and from another seed. In rev-vdW-DF2 its top was over 0.1 eV lower (about 14% of a typical barrier) in 24, and that much higher in 11. Only 10 of the lower ones were converged saddles that lead to the products, and those were at most 0.5 eV lower.", "As a test of the program alone, VASP made r²SCAN+rVV10 single points on the same structures for 1099 steps of smaller fragments without spin. Its barriers differed from our DFT code's by a mean 0.004 eV (0.6% of their mean size), and by at most 0.03."], "outcome": "The top is a saddle that was converged on DFT's forces, with a negative curvature along its mode. DFT relaxations from its two sides gave the structures before and after it. Those could stop at 0.05 eV/Å, so either may be a shelf and no true minimum. It's the highest point of a path of several stages, not all of which DFT followed.", "reaction_energy_eV": {"rev-vdW-DF2": 0.12, "r²SCAN+rVV10": 0.25, "optB88-vdW": 0.39, "RPBE": 0.76, "range": "0.64 eV, 168% of their mean size (0.27 eV without RPBE)", "signs": "agree"}, "in_rev-vdW-DF2": {"apart": {"Mo(acac)3*": "Mo to 4 Mo; H to 1 Mo (×3); C to 2 Mo; O to 1 Mo (×5); C to 1 Mo (×5); C to 3 Mo (×2)", "H*": "H to 3 Mo", "Mo(acac)2*": "Mo to 4 Mo; C to 1 Mo (×6); H to 1 Mo (×4); C to 3 Mo (×2); O to 1 Mo (×4)", "Hacac*": "H to 1 Mo (×2); C to 2 Mo (×2); O to 1 Mo (×2); C to 1 Mo (×2)"}, "along_the_path": {"before": {"eV_against_the_top_on_the_structures_mesh": -0.79, "parting_Mo1–O21_Å": 2.5, "forming_O29–H44_Å": 2.24, "bonded": "Mo to 4 Mo; C to 1 Mo (×4); H to 1 Mo (×2); C to 3 Mo; O to 1 Mo (×4); C to 2 Mo (×2); O to 2 Mo; H to 3 Mo"}, "top": {"eV_against_the_top_on_the_structures_mesh": 0.0, "parting_Mo1–O21_Å": 2.43, "forming_O29–H44_Å": 1.3, "bonded": "Mo to 4 Mo; C to 1 Mo (×4); H to 1 Mo; C to 2 Mo (×3); O to 1 Mo (×4); O to 2 Mo"}, "after": {"eV_against_the_top_on_the_structures_mesh": -0.32, "parting_Mo1–O21_Å": 2.41, "forming_O29–H44_Å": 0.99, "bonded": "Mo to 4 Mo; C to 1 Mo (×4); H to 1 Mo; C to 2 Mo (×3); O to 1 Mo (×4); O to 2 Mo"}}, "at_the_top": {"bonds_to_the_slab_Å": {"Mo1–Mo(s)": [2.52, 2.76, 2.96, 3.02], "C2–Mo(s)": [2.64], "H3–Mo(s)": [2.1], "C6–Mo(s)": [2.52, 2.53], "O7–Mo(s)": [2.1], "C8–Mo(s)": [2.32], "C10–Mo(s)": [2.49], "O15–Mo(s)": [2.11], "C20–Mo(s)": [2.45, 2.6], "O21–Mo(s)": [2.22, 2.25], "C22–Mo(s)": [2.3], "C24–Mo(s)": [2.55, 2.65], "O29–Mo(s)": [2.16], "O43–Mo(s)": [2.21]}, "own_bonds_Å": {"C2–H3": 1.15, "C2–C6": 1.51, "Mo1–O7": 2.17, "C6–O7": 1.4, "C6–C8": 1.46, "C8–C10": 1.41, "C10–C11": 1.5, "Mo1–O15": 2.07, "C10–O15": 1.38, "C16–C20": 1.52, "Mo1–O21": 2.43, "C20–O21": 1.39, "C20–C22": 1.43, "C22–C24": 1.42, "C24–C25": 1.51, "C24–O29": 1.38, "C30–C34": 1.5, "Mo1–O35": 2.08, "C34–O35": 1.29, "C34–C36": 1.41, "C36–C38": 1.39, "C38–C39": 1.49, "Mo1–O43": 2.08, "C38–O43": 1.32, "Mo1–H44": 2.13}, "bader_charge_e": -2.39, "bader_charges_e": {"Mo1": 1.29, "C2": -0.03, "C6": 0.28, "O7": -1.06, "C8": -0.16, "C10": 0.36, "C11": 0.01, "O15": -1.11, "C16": 0.02, "C20": 0.35, "O21": -1.11, "C22": -0.17, "C24": 0.39, "C25": 0.01, "O29": -1.04, "C30": 0.02, "C34": 0.74, "O35": -1.13, "C36": -0.04, "C38": 0.63, "C39": -0.0, "O43": -1.16}, "work_function_eV": {"clean": 4.84, "with_it": 3.42}, "d_band_centre_of_the_bonded_atoms_when_clean_eV": -0.2, "largest_move_of_a_slab_atom_Å": 0.14, "wavenumbers_cm-1": "1286i 23i 44 69 80 88 91 94 107 118 123 139 151 162 163 167 172 181 201 210 213 220 229 237 241 245 254 255 258 264 268 270 284 293 316 335 366 376 383 393 425 436 439 440 458 467 505 520 526 537 573 584 621 625 629 652 691 738 781 798 800 829 845 918 925 936 946 980 983 991 993 996 1001 1007 1009 1012 1018 1051 1070 1129 1152 1175 1179 1186 1249 1254 1258 1296 1303 1331 1340 1343 1344 1348 1349 1365 1382 1389 1390 1401 1403 1414 1415 1419 1420 1429 1462 1464 1465 1493 1524 2415 2705 2839 2867 2872 2886 2912 2926 2933 2943 2944 2985 2998 3004 3030 3031 3037 3046 3049 3065 3103"}}, "notes": ["Whatever has over nine atoms other than H is in a wider cell than the rest. Each energy is taken against its own cell's clean slab."], "run_times": ["a search for a fragment's poses with the learned potential PET-MAD (143 atoms): 2,936 s on 16 vCPUs (AMD EPYC).", "a search for a step's saddles with the learned potential PET-MAD (144 atoms): 7,812 s on 16 vCPUs (AMD EPYC).", "rev-vdW-DF2 search for a saddle and its ends in our DFT code, with the learned potential PET-MAD choosing the steps, 2 runs (144 atoms): 1,686 to 3,274 s each on 16 vCPUs (AMD EPYC).", "rev-vdW-DF2 relaxation of a slab in our DFT code (100 atoms): 112 s on 16 vCPUs (AMD EPYC).", "rev-vdW-DF2 single point on a slab in our DFT code, with a search for lower electronic states, 2 runs (100 atoms): 46 to 698 s each on 16 vCPUs (AMD EPYC).", "r²SCAN+rVV10 single point on a slab in our DFT code, with a search for lower electronic states, 2 runs (100 to 144 atoms): 342 to 475 s each on 16 vCPUs (AMD EPYC, Intel Xeon).", "optB88-vdW single point on a slab in our DFT code, with a search for lower electronic states, 2 runs (100 to 144 atoms): 82 to 140 s each on 16 vCPUs (AMD EPYC).", "RPBE single point on a slab in our DFT code, with a search for lower electronic states, 2 runs (100 to 144 atoms): 78 to 574 s each on 16 vCPUs (AMD EPYC, Intel Xeon).", "searches for saddles and their ends with a learned potential, and not DFT (144 atoms): 35 s on one shared H100.", "a run of our DFT code that needed more memory (144 atoms): 590 s on 16 vCPUs (Intel Xeon).", "rev-vdW-DF2 single point on a slab in our DFT code, with a search for lower electronic states (144 atoms): 795 s on 32 vCPUs (Intel Xeon).", "rev-vdW-DF2 force constants of an adsorbate by finite differences in our DFT code, 8 runs (144 atoms): 1,438 to 4,732 s each on 16 vCPUs (AMD EPYC, Intel Xeon)."]}